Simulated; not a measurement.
{"formula": "Ta2CoIrSn2", "space_group": "Pm", "property": "orbital make-up of the electronic states", "method": {"name": "r²SCAN, with Löwdin's projections of the states", "program": "our DFT code", "known_error": "In our tests on 61 crystals, our DFT code and VASP agreed within 0.05 eV on a centre and 1 point on a share nine times in ten, but another choice of orbitals often changes a share by 10 to 60% of itself, and typically moves a centre by 0.1 eV, or by 0.3 for an early metal's d and 0.7 for a metal's p."}, "notes": ["Our DFT code projects the states on free atoms' orbitals, made orthogonal by Löwdin's method, and our own script averages over energy, so counts and shares are approximate.", "A shell's centre is the mean energy of the middle 80% of its filled states, over all its element's atoms, and its marks are the means around their 10% and 90% points. Its count includes its share of the bonds, so a formally empty shell has one too.", "Energies are from the valence-band top, and states are counted down to −12 eV, or −17 for Ta 5d, Sn 5s and Sn 5p. A shell may have gaps between its marks, so its centre is a mean and needn't be a level. Weight in a distant band can pull a mark far out, and the centre too.", "The shares of the highest filled and the lowest empty state are means over any states that are degenerate with them. Those within 0.3 eV can differ, since a flatter band nearby can outweigh that state.", "The rest of the states lies in shells that aren't named, such as most elements' outer s, or in no orbital, as between the atoms. Most metals' empty p shells aren't projected on, so their neighbours' counts and shares take in part of that weight.", "These states are calculated without spin–orbit coupling, which would split Ir 5d, Sn 5p and Ta 5d.", "The remaining notes are on the crystal's structure and ground state.", "r²SCAN puts the magnetic metals Cr, Fe and Co too low in energy beside many of their compounds, so one that has been made can seem unstable, most of all where that element is among its competing phases.", "In an intermetallic compound, boride, carbide or silicide of a transition metal, the gap in r²SCAN can be too wide as well as too narrow.", "With spin–orbit coupling a gap in r²SCAN is usually too narrow, so it needn't be nearer the real one than the gap without."], "caution": "The crystal's structure or ground state is in some doubt; see the notes after the results.", "values": {"filled_shells": {"Ta 5d": {"electrons_per_atom": 3.9, "centre_eV": -2.08, "lower_mark_eV": -5.3, "upper_mark_eV": -0.4}, "Co 3d": {"electrons_per_atom": 8.0, "centre_eV": -1.54, "lower_mark_eV": -2.8, "upper_mark_eV": -0.5}, "Ir 5d": {"electrons_per_atom": 8.0, "centre_eV": -3.13, "lower_mark_eV": -4.7, "upper_mark_eV": -1.4}, "Sn 5s": {"electrons_per_atom": 1.3, "centre_eV": -7.88, "lower_mark_eV": -9.3, "upper_mark_eV": -3.5}, "Sn 5p": {"electrons_per_atom": 3.0, "centre_eV": -2.95, "lower_mark_eV": -5.4, "upper_mark_eV": -0.5}}, "shares_within_0.3_eV_of_the_valence_band_top_percent": {"Ta 5d": 40, "Co 3d": 28, "Sn 5p": 18, "Ir 5d": 8, "the rest": 6}, "shares_within_0.3_eV_of_the_conduction_band_bottom_percent": {"Ta 5d": 45, "Co 3d": 33, "Sn 5p": 12, "Ir 5d": 7, "the rest": 2}, "shares_of_the_highest_filled_state_percent": {"Co 3d": 39, "Ta 5d": 37, "Sn 5p": 11, "Ir 5d": 7, "the rest": 6}, "shares_of_the_lowest_empty_state_percent": {"Co 3d": 40, "Ta 5d": 32, "Sn 5p": 14, "Ir 5d": 12, "the rest": 1}}, "structure": {"cell": {"a": 7.437, "b": 4.284, "c": 14.217, "beta": 99.85}, "sites": [["Ta", "1a", 0, 0, 0], ["Ta", "1a", 0.243, 0, 0.7491], ["Ta", "1a", 0.4911, 0, 0.49], ["Ta", "1a", 0.7519, 0, 0.2496], ["Ta", "1b", 0.2416, 0.5, 0.2491], ["Ta", "1b", 0.4888, 0.5, 0.9974], ["Ta", "1b", 0.7439, 0.5, 0.7468], ["Ta", "1b", 0.9935, 0.5, 0.4897], ["Co", "1a", 0.0589, 0, 0.187], ["Co", "1a", 0.3045, 0, 0.9361], ["Co", "1a", 0.8079, 0, 0.4301], ["Co", "1b", 0.3045, 0.5, 0.4297], ["Ir", "1a", 0.5546, 0, 0.6819], ["Ir", "1b", 0.0558, 0.5, 0.6827], ["Ir", "1b", 0.558, 0.5, 0.1858], ["Ir", "1b", 0.8077, 0.5, 0.9363], ["Sn", "1a", 0.1207, 0, 0.3709], ["Sn", "1a", 0.3593, 0, 0.1206], ["Sn", "1a", 0.6079, 0, 0.8742], ["Sn", "1a", 0.8655, 0, 0.6114], ["Sn", "1b", 0.1293, 0.5, 0.8755], ["Sn", "1b", 0.3648, 0.5, 0.6117], ["Sn", "1b", 0.6214, 0.5, 0.3764], ["Sn", "1b", 0.8821, 0.5, 0.1273]], "relaxed_in": "r²SCAN", "starting_structure": "a calculated one from the Open Quantum Materials Database"}, "ground_state": {"method": "r²SCAN", "program": "our DFT code", "energy_above_hull_meV_per_atom": 21, "magnetic_order": "none"}, "notes_on_the_results": {"notes": ["The remaining notes are on the crystal's structure and ground state.", "The ground state's band edges weren't searched for again with spin–orbit coupling, so its gap with that may be too wide."]}, "run_times": {"this_property": ["Our DFT code, r²SCAN single point with density of states (24 atoms, 72 k-points, 416-point k-mesh for the density of states): 3.5 min on 16 vCPUs (AMD EPYC)."]}}